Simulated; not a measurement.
{"formula": "AsSF", "space_group": "P2_1/m", "property": "point defect", "of": {"defect": "S on F's site"}, "method": {"name": "HSE06 supercell at one k-point, with the atoms held where r²SCAN+rVV10 left them after a search in PBEsol, and corrected for its size", "program": "VASP 6.6.1, with our DFT code for the band gap and the permittivities, and pydefect 0.10.1 for the correction", "known_error": "This sort of defect wasn't checked systematically, but donors' levels deeper than 0.1 eV were 0.3 eV from measured ones on average, and anion vacancies' 0.5 eV; it binds localised holes less deeply than our study in r²SCAN, by up to 2 eV in the widest gaps."}, "notes": ["Charges from +1 to −1 were calculated, in a supercell of 48 atoms whose images lie 10.4 Å apart. There, at one mean-value k-point, away from Γ, VASP relaxed ten defect structures with PBEsol, and then, with r²SCAN+rVV10, the best at each charge that the defect held. A relaxation stops, often at its first step in the second functional, once it is predicted to gain under 4 meV more in the first or 8 meV in the second, and that gain is counted. One that runs out of steps may have up to 50 meV left. The size correction (after Kumagai and Oba) uses a static permittivity of 3.9 to 9.7 by axis.", "Only the nearest neighbours are listed, so longer bonds may be left out.", "The remaining notes are on the crystal's structure and ground state.", "The gap in r²SCAN+rVV10 is typically 20 to 30% too narrow, by our tests."], "caution": "Some of these results are doubtful; see the notes after them.", "values": {"host_band_gap_eV": 3.45, "stable_charges": [1, 0, -1], "transition_levels": [{"charges": "+1/0", "above_valence_band_eV": 0.99, "below_conduction_band_eV": 2.46}, {"charges": "0/-1", "above_valence_band_eV": 1.07, "below_conduction_band_eV": 2.38}]}, "structure": {"cell": {"a": 4.668, "b": 3.266, "c": 8.117, "beta": 92.7}, "sites": [["As", "2e", 0.2366, 0.25, 0.1702], ["S", "2e", 0.764, 0.25, 0.6393], ["F", "2e", 0.6166, 0.25, 0.1407]], "relaxed_in": "r²SCAN+rVV10", "starting_structure": "a calculated one from the Alexandria database"}, "ground_state": {"method": "r²SCAN+rVV10", "program": "our DFT code", "energy_above_hull_meV_per_atom": 54, "magnetic_order": "none"}, "notes_on_the_results": {"notes": ["VASP then ran HSE06 on four of the defect's structures and on the perfect cell, with the atoms held. Those are the states that were stable in r²SCAN or might become so, and the hybrid hasn't tested any other charge. The valence-band top is the perfect cell's highest level, moved by r²SCAN's step from its k-point to the true top, and the gap of 3.4 eV is HSE06's by our DFT code.", "As the Fermi level rises through the gap, the defect's charge goes from +1 to 0, then −1. (+1/0) lies 0.99 eV above the valence-band top and 2.46 eV below the conduction-band bottom. (0/−1) lies 1.07 eV above the valence-band top and 2.38 eV below the conduction-band bottom.", "Counting from the valence-band top, the study from r²SCAN+rVV10's energies, in the same gap, has (+1/0) unsettled at 0.51 eV; (0/−1) at 1.37 eV. That study's energy at a charge of 0 isn't plain r²SCAN's, whose self-interaction tends to spread a carrier. The trapped hole's energy is taken from its orbital, as calculated in the same structure without that carrier.", "At a charge of −1, it has 1 As at 2.21 Å, where F had 1 As at 1.80 Å, and lies 0.5 Å off the site. At a charge of 0, with one unpaired electron and 68% of the atoms' spin on two S, it has 2 As at 2.27 to 2.54 Å, where F had 1 As at 1.80 Å, and lies 0.4 Å off the site. At a charge of +1, it has 1 S at 2.08 Å and 1 As at 2.30 Å, where F had 1 As at 1.80 Å, and lies 1.2 Å off the site, and one As atom has moved 1.6 Å away from the defect's site.", "With self-interaction taken out, the study in r²SCAN traps a hole 1.37 eV from the valence-band top, at a charge of 0. Methods can differ by half an eV or more on such a carrier, even on one structure.", "The charge 0 is stable by only 0.04 eV, which is within this method's error, so it may not be stable at all. HSE06 often makes so wide a gap too narrow, by a few tenths of an eV or, in the widest, by over 2 eV, so levels may lie further from one edge or both than is given, and one just inside the true gap may be missed.", "The remaining notes are on the crystal's structure and ground state.", "The crystal's relaxation began in space group P-1 with 6 atoms in the primitive cell, and ended within 0.03 Å of the higher symmetry of space group P2_1/m.", "Started from a learned potential's guess instead, DFT relaxes the crystal into another form, with space group C2/m and 20.57 Å³ per atom, which is 5 meV per atom lower."]}, "run_times": {"this_property": ["Our DFT code, r²SCAN single point, 2 runs (6 atoms): 9 s (80 k-points) and 17 s (324 k-points) on 4 vCPUs (AMD EPYC).", "Our DFT code, r²SCAN single point with band energies, 3 runs (6 atoms, 80 k-points): from 10 s (bands at 75 k-points) to 12 s (bands at 60 k-points) on 4 vCPUs (AMD EPYC), summing to 33 s.", "Our DFT code, HSE06 single point with band energies (6 atoms, 80 k-points, bands at 6 k-points): 47 s on 16 vCPUs (AMD EPYC).", "Our DFT code, r²SCAN single point with band energies (6 atoms, 144 k-points, bands at 4 k-points): 13 s on 4 vCPUs (Intel Xeon).", "Our DFT code, r²SCAN DFPT Γ-point phonons, permittivity and Born charges with their ground state (6 atoms, 120 k-points, further k-points of its own for the field's response): 19 s on 16 vCPUs (AMD EPYC).", "pydefect, finite-size charge corrections, 14 runs: 1 to 3 s each on 4 vCPUs (AMD EPYC), summing to 26 s.", "Its runs, timed or not, include those on the perfect crystal, and the semilocal search for the defect's structures."]}}